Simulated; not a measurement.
{"formula": "Cu12Sb4S13", "space_group": "I-43m", "property": "relaxed structure and ground state", "method": {"name": "PBEsol", "program": "VASP 6.6.1", "in_general": "The crystal is relaxed with density functional theory in VASP, a plane-wave PAW code, using PBEsol, a GGA functional, with spin. DFT starts from a learned potential's guess (PET-MAD or PET-OMat) where that lies near the starting structure, and from the starting structure too where the guess goes far. A few collinear magnetic orders are tried wherever a moment survives, and the relaxation keeps the starting symmetry unless such an order lowers it. All this is at 0 K, for perfectly ordered crystals, without zero-point energy, spin–orbit coupling, a Hubbard U or long-range dispersion forces. VASP gives the energies, forces and stresses, and our own optimiser moves the atoms and the cell, with the stress corrected for the finite cutoff."}, "values": {"volume_Å3_per_atom": 18.22, "density_g_per_cm3": 5.24, "formation_energy_eV_per_atom": -0.247, "band_gap_eV": 0.0, "magnetic_order": "none"}, "structure": {"cell": {"a": 10.186}, "sites": [["Cu", "12d", 0.25, 0.5, 0], ["Cu", "12e", 0.2221, 0, 0], ["Sb", "8c", 0.2246, 0.2246, 0.2246], ["S", "2a", 0, 0, 0], ["S", "24g", 0.1162, 0.1162, 0.6344]], "relaxed_in": "PBEsol", "starting_structure": "a measured one from the Crystallography Open Database", "before_relaxation": {"space_group": "I-43m", "cell": {"a": 10.329}, "sites": [["Cu", "12d", 0.25, 0.5, 0], ["Cu", "12e", 0.2178, 0, 0], ["Sb", "8c", 0.2313, 0.2313, 0.2313], ["S", "2a", 0, 0, 0], ["S", "24g", 0.116, 0.116, 0.6369]]}}, "measured": ["Measured at 295 K: a = 10.329 Å (Pfitzner et al., Acta Crystallographica B, 1997; COD 2101864). The relaxed volume is 4.1% smaller. In the measured cell, the relaxed fractional coordinates put every atom within 0.12 Å of its measured place."], "notes_on_the_results": {"notes": ["Relaxed Cu₁₂Sb₄S₁₃: space group I-43m, 29 atoms in the primitive cell, 18.22 Å³ per atom, 5.24 g/cm³", "Neighbours: Cu1 has 4 S at 2.27 Å [CuS₄ tetrahedron]. Cu2 has 3 S (2 at 2.22 and 1 at 2.26 Å) [distorted CuS₃ trigonal plane]. Sb has 3 S at 2.47 Å [SbS₃ trigonal pyramid]. S1 has 6 Cu at 2.26 Å. S2 has 3 Cu (1 at 2.22 and 2 at 2.27 Å) and 1 Sb at 2.47 Å. The shortest Cu–Cu distance is 3.20 Å and Cu–Sb 3.24 Å.", "Formation energy: −0.247 eV per atom, from fcc Cu (space group Fm-3m), rhombohedral Sb (space group R-3m) and orthorhombic S₈ (space group Fddd).", "Magnetism: no moments. No lower state came from starting with parallel spins.", "Band gap (PBEsol): none, so it is a metal. Its Fermi level lies about 0.1 eV below a gap of about 1.0 eV, with 2 holes between them for every 29 atoms. The density of states at the Fermi level, averaged over about 0.1 eV, is 0.84 per eV per atom."]}, "run_times": {"this_calculation": ["VASP, PBEsol single point, 4 runs (29 atoms): from 74 s (4×4×4 k-mesh, light settings) to 3.3 min (4×4×4 k-mesh, spin-polarised, light settings) on 32 vCPUs, summing to 7.9 min.", "The learned potential PET-OMat, finite-difference Hessian to precondition DFT's relaxation (29 atoms): 7 s on 4 vCPUs (Intel Xeon).", "VASP, PBEsol relaxation (29 atoms, 32 k-points, 4 steps): 5.7 min on 32 vCPUs (AMD EPYC).", "VASP, PBEsol single point with band energies (29 atoms, 5×5×5 k-mesh, bands at 19 k-points): 4.0 min on 32 vCPUs (Intel Xeon).", "Together these used 9.4 vCPU-hours."]}}